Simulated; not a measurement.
{"formula": "LiTlZnF4", "space_group": "P2_1/m", "property": "effective masses", "method": {"name": "r²SCAN without spin–orbit coupling or phonons, as the bare bands' conductivity masses, averaged over each edge's carriers at 300 K", "program": "The DFT code and BoltzTraP2 26.3.1", "known_error": "Without spin–orbit coupling, masses in compounds of Tl, Pb, Bi, Po or At can be far off, and in our tests on two lead chalcogenides were about four times the measured ones or more."}, "notes": ["A carrier's mass is the harmonic mean over directions.", "The distance to the next band is the least at one k-point, among the states within 0.1 eV of the edge.", "Spin–orbit coupling on its heavy atoms can change the masses markedly.", "Coordinates of k are in the reciprocal axes of the conventional cell.", "The remaining notes are on the crystal's structure and ground state.", "Without spin–orbit coupling, the gap in r²SCAN of a halide of Tl or Pb is typically about 10% too narrow.", "With spin–orbit coupling a gap in r²SCAN is usually too narrow, so it needn't be nearer the real one than the gap without."], "caution": "Some of these results are doubtful; see the notes after them.", "values": {"electron_mass_mₑ": 0.7, "electron_masses_by_direction_mₑ": {"at 3° from [101]": 0.61, "along b": 0.64, "at 19° from [10−1]": 0.91}, "electron_density_of_states_mass_mₑ": 1.1, "effective_density_of_conduction_states_at_300_K_per_cm3": 3e+19, "conduction_bottom_at": "near k = (0, 0.3, 0.5)", "distance_to_the_next_conduction_band_eV": 0.59, "hole_mass_mₑ": 2.4, "hole_masses_by_direction_mₑ": {"along b": 1.1, "along [101]": 3.7, "at 24° from [10−1]": 30}, "hole_density_of_states_mass_mₑ": 8.7, "effective_density_of_valence_states_at_300_K_per_cm3": 6.5e+20, "valence_top_at": "near k = (0.25, 0.4, 0.25)", "distance_to_the_next_valence_band_eV": 0.0}, "structure": {"cell": {"a": 5.05, "b": 5.571, "c": 7.452, "beta": 101.52}, "sites": [["Li", "2e", 0.1399, 0.25, 0.0166], ["Tl", "2e", 0.8102, 0.25, 0.3793], ["Zn", "2e", 0.6268, 0.25, 0.8092], ["F", "2e", 0.3476, 0.25, 0.6041], ["F", "2e", 0.5098, 0.25, 0.0365], ["F", "4f", 0.094, 0.5091, 0.1764]], "relaxed_in": "r²SCAN", "starting_structure": "a calculated one from the Alexandria database"}, "ground_state": {"method": "r²SCAN", "program": "dft", "energy_above_hull_meV_per_atom": 110, "magnetic_order": "none"}, "notes_on_the_results": {"notes": ["HSE06 puts the valence top near k = (0.5, 0.36, 0), so the holes' masses may differ from these."]}, "run_times": {"this_property": ["r²SCAN single point with band energies, 5 runs (14 atoms, 40 k-points): from 10 s (bands at 78 k-points) to 23 s (bands at 320 k-points) on 16 vCPUs (Intel Xeon), summing to 77 s.", "r²SCAN single point with band energies (14 atoms, 40 k-points, bands at 2 k-points): 8 s on 4 vCPUs (Intel Xeon).", "BoltzTraP2, band interpolation and Boltzmann transport (14 atoms, 4 bands, 588 irreducible k-points): 10 s on 4 vCPUs (Intel Xeon).", "Together these used 22 vCPU-minutes."]}}